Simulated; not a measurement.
{"formula": "Cs2BaPbSb2", "space_group": "Pmc2_1", "property": "band gap", "method": {"name": "HSE06, without phonons or spin–orbit coupling, but for the values that name the coupling", "program": "dft", "known_error": "In our tests on 56 compounds of Tl, Pb or Bi, HSE06 without spin–orbit coupling missed the measured gap by 0.5 eV on average, and was usually too wide."}, "notes": ["HSE06's band edges were sought on its k-mesh, at points where the ground state's bands lie at or near their edges, and where its own levels pointed to a narrower gap. So a place that symmetry doesn't fix is usually taken from those bands, and is only rough.", "The change that spin–orbit coupling makes to the gap is from HSE06 made self-consistent with it.", "The gap with the coupling is the one to compare with measurement.", "In our tests on 16 gaps under 4 eV, HSE06 with the coupling was 0.2 eV narrower than measured on average, and it can be 1 eV narrower in an ionic crystal.", "Coordinates of k are in the reciprocal axes of the conventional cell.", "The remaining notes are on the crystal's structure and ground state.", "The ground state's two gaps alone don't show whether spin–orbit coupling has inverted the bands."], "caution": "Some of these results are doubtful; see the notes after them.", "values": {"band_gap_eV": 0.68, "gap_type": "indirect", "valence_top_at": "near k = (0.11, 0.5, 0)", "conduction_bottom_at": "near k = (0, 0.25, 0)", "least_direct_gap_eV": 0.81, "least_direct_gap_at": "near k = (0, 0.25, 0)", "band_gap_with_spin_orbit_eV": 0.4, "least_direct_gap_with_spin_orbit_eV": 0.58}, "structure": {"cell": {"a": 4.885, "b": 10.497, "c": 9.902}, "sites": [["Cs", "2a", 0, 0.1895, 0], ["Cs", "2b", 0.5, 0.0853, 0.3119], ["Ba", "2a", 0, 0.4455, 0.4246], ["Pb", "2b", 0.5, 0.2965, 0.7296], ["Sb", "2a", 0, 0.1625, 0.5957], ["Sb", "2b", 0.5, 0.4318, 0.1488]], "relaxed_in": "r²SCAN+rVV10", "starting_structure": "a calculated one from the Alexandria database"}, "ground_state": {"method": "r²SCAN+rVV10", "program": "dft", "energy_above_hull_meV_per_atom": 0, "band_gap_eV": 0.52, "band_gap_with_spin_orbit_eV": 0.29, "magnetic_order": "none"}, "notes_on_the_results": {"notes": ["At their nearest, the two edges' k-points lie 0.20 Å⁻¹ apart.", "In so narrow a gap the coupling may have inverted the bands, which this calculation doesn't check."]}, "run_times": {"this_property": ["HSE06 single point with band energies (12 atoms, 32 k-points, bands at 3 k-points): 38 s on 32 vCPUs (Intel Xeon).", "HSE06 single point with band energies, 2 runs (12 atoms): 25 s (20 k-points, bands at 7 k-points) and 29 s (8 k-points, bands at 6 k-points) on 16 vCPUs.", "HSE06+SOC single point with band energies, 5 runs (12 atoms, 20 k-points): from 2.5 min (bands at 2 k-points) to 8.5 min (bands at 12 k-points) on 32 vCPUs (Intel Xeon), summing to 30 min.", "Together these used 16 vCPU-hours."]}}